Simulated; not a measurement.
{"formula": "C22H26Br2CuN2O4", "space_group": "P-1", "property": "refractive index and optical absorption", "method": {"name": "r²SCAN+rVV10 by independent particles, moved to HSE06's gap, without excitons, local fields, phonons or spin–orbit coupling", "program": "dft", "known_error": "We have no test on magnets, and in our tests on 54 other crystals with direct gaps over 1.2 eV, it missed the refractive index measured below the gap by 3% on average."}, "notes": ["In a magnet one shift for all transitions is crude, and those within an ion's own shell, which colour many such crystals, are missing. Local fields, which are strong in a molecule or a molecular ion, would lower the index most along its bonds, and can halve the birefringence, though they hardly changed a carbonate's.", "The onsets share the error of HSE06's gap. In our tests on nine magnetic oxides of copper, HSE06's gap was always wider than the measured one, by 1.4 eV on average.", "Coordinates of k are in the reciprocal axes of the conventional cell.", "The remaining notes are on the crystal's structure and ground state.", "r²SCAN binds monovalent Cu in oxides too weakly against divalent Cu and the metal, by about 0.1 eV for each Cu atom in our test against measurement. So it makes Cu₂O unstable against CuO and Cu, though the real one is stable.", "Without a U, the gap in r²SCAN+rVV10 of a compound with moments on an open d shell can be several times too narrow.", "r²SCAN+rVV10 can choose the wrong magnetic order, or give one to a crystal that really has none."], "caution": "Some of these results are doubtful; see the notes after them.", "values": {"refractive_index_at_long_wavelengths": 1.77, "electronic_permittivity": 3.13, "refractive_index_at_589_nm": 1.81, "refractive_index_at_589_nm_by_polarisation": {"at 43° from c": 1.54, "at 9° from b": 1.87, "at 43° from a": 2.0}, "birefringence_at_long_wavelengths": 0.402, "birefringence_at_589_nm": 0.46, "abbe_number": 23, "onset_of_direct_absorption_at_1_per_μm_eV": 4.13, "onset_above_band_gap_eV": 0.93, "onset_of_direct_absorption_at_10_per_μm_eV": 4.19, "direct_absorption_at_589_nm_per_μm": 0, "efficiency_of_an_ideal_solar_cell_0.5_μm_thick_by_direct_absorption_percent": 0.1}, "structure": {"cell": {"a": 5.701, "b": 8.845, "c": 11.903, "alpha": 72.16, "beta": 81.89, "gamma": 72.08}, "sites": [["N", "2i", 0.0029, 0.7723, 0.024], ["H", "2i", -0.0066, 0.8094, 0.4672], ["H", "2i", 0.0574, 0.3763, 0.4403], ["H", "2i", 0.051, 0.0823, 0.3517], ["H", "2i", 0.0977, 0.2727, 0.2629], ["H", "2i", 0.1119, 0.5228, 0.0963], ["H", "2i", 0.1347, 0.7968, 0.7697], ["H", "2i", 0.1696, 0.3898, 0.6393], ["H", "2i", 0.2104, 0.6191, 0.4624], ["H", "2i", 0.2624, 0.1421, 0.0729], ["H", "2i", 0.3072, 0.923, 0.5019], ["H", "2i", 0.4127, 0.3784, 0.2288], ["H", "2i", 0.4647, 0.2608, 0.5073], ["H", "2i", 0.5156, 0.8174, 0.6147], ["Cu", "1a", 0, 0, 0], ["C", "2i", 0.0426, 0.7913, 0.6972], ["C", "2i", 0.0855, 0.6859, 0.5211], ["C", "2i", 0.1415, 0.6408, 0.0912], ["C", "2i", 0.2265, 0.7, 0.6161], ["C", "2i", 0.3104, 0.3853, 0.6934], ["C", "2i", 0.3271, 0.6407, 0.1614], ["C", "2i", 0.3644, 0.53, 0.6919], ["C", "2i", 0.3796, 0.7884, 0.1613], ["C", "2i", 0.4077, 0.8, 0.5534], ["C", "2i", 0.4349, 0.2336, 0.7641], ["C", "2i", 0.4569, 0.4872, 0.2334], ["O", "2i", 0.1717, 0.2557, 0.0304], ["O", "2i", 0.2706, 0.9355, 0.0969], ["Br", "2i", 0.3502, 0.0422, 0.7634]], "relaxed_in": "r²SCAN+rVV10", "starting_structure": "a measured one from the Crystallography Open Database"}, "ground_state": {"method": "r²SCAN+rVV10", "program": "dft", "energy_above_hull_meV_per_atom": 258, "magnetic_order": "ferromagnetic", "kind_of_order_is_decided_in_this_method": false}, "notes_on_the_results": {"notes": ["Every transition is moved up by 1.60 eV, which makes the least direct gap 3.21 eV, as in HSE06. That is also its band gap.", "The transition across r²SCAN+rVV10's least direct gap, at a point near k = (0.13, 0.08, 0.37), is forbidden or nearly so: its Kane energy 2|p|²/m is under 0.01 eV. The first transition at that point whose mean Kane energy is 1 eV or more lies 1.90 eV higher.", "Direct absorption that is under 1 per μm, but can still matter in a thick piece, begins at the least direct gap of 3.21 eV.", "Some polarisation reaches 1 per μm at 4.12 eV, but from 4.76 to 4.91 eV none does, and only at 5.06 eV do they all. The first polarisation lies at 38° from a and the last at 36° from c, 77° apart. In between, the strongest absorption falls back to 0.00 per μm, at 4.86 eV.", "Up to 10 eV, the mean ε₂, smoothed by 0.1 eV, has peaks of 2.3 at 4.6 eV, 4.6 at 5.2 eV, 3.5 at 6.6 eV and 1.4 at 8.8 eV.", "A weaker band lies below the main absorption, and the onset at 1 per μm may be either's.", "The remaining notes are on the crystal's structure and ground state.", "The magnetic order is undecided, since the lowest states are too close to rank with confidence.", "The gap depends on the order: in r²SCAN+rVV10 and on the same k-points, another state, with opposed spins and no net moment, has a gap that is 0.05 eV wider."]}, "run_times": {"this_property": ["HSE06 single point with band energies (57 atoms, 16 k-points, bands at 7 k-points, spin-polarised): 97 s on 32 vCPUs (Intel Xeon).", "r²SCAN+rVV10 single point with independent-particle optics (57 atoms, 96 k-points, 225 bands, k·p interpolation between the k-points, spin-polarised): 1.8 min on 16 vCPUs (AMD EPYC).", "r²SCAN+rVV10 single point with independent-particle optics (57 atoms, 96 k-points, 1 k-point for the optics, 73 empty bands, spin-polarised): 93 s on 16 vCPUs (AMD EPYC).", "Together these used 1.7 vCPU-hours."]}}